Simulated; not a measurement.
{"formula": "NbGe2", "space_group": "P6_222", "property": "orbital make-up of the electronic states", "method": {"name": "r²SCAN, with Löwdin's projections of the states", "program": "our DFT code", "known_error": "In our tests on 61 crystals, our DFT code and VASP agreed within 0.05 eV on a centre and 1 point on a share nine times in ten, but another choice of orbitals often changes a share by 10 to 60% of itself, and typically moves a centre by 0.1 eV, or by 0.3 for an early metal's d and 0.7 for a metal's p."}, "notes": ["Our DFT code projects the states on free atoms' orbitals, made orthogonal by Löwdin's method, and our own script averages over energy, so counts and shares are approximate.", "A shell's centre is the mean energy of the middle 80% of its filled states, over all its element's atoms, and its marks are the means around their 10% and 90% points. Its count includes its share of the bonds, so a formally empty shell has one too.", "Energies are from the Fermi level, and states are counted down to −17 eV. A shell may have gaps between its marks, so its centre is a mean and needn't be a level. Weight in a distant band can pull a mark far out, and the centre too.", "Densities of states are of both spins, and are converged to about 5%, except beside narrow peaks and in dips. Those at the Fermi level are averaged over about 0.1 eV, so beside a steep edge they take in its tail.", "The rest of the states lies in shells that aren't named, such as most elements' outer s, or in no orbital, as between the atoms. Most metals' empty p shells aren't projected on, so their neighbours' counts and shares take in part of that weight."], "values": {"filled_shells": {"Nb 4d": {"electrons_per_atom": 4.5, "centre_eV": -2.65, "lower_mark_eV": -7.3, "upper_mark_eV": -0.7}, "Ge 4s": {"electrons_per_atom": 1.3, "centre_eV": -8.85, "lower_mark_eV": -12.1, "upper_mark_eV": -3.6}, "Ge 4p": {"electrons_per_atom": 2.6, "centre_eV": -4.0, "lower_mark_eV": -9.5, "upper_mark_eV": -1.5}}, "states_at_the_fermi_level_per_eV_per_atom": 0.47, "mean_states_per_eV_per_atom_in_ranges_from_the_fermi_level": {"−1.5 to 0 eV": 0.35, "−0.3 to 0 eV": 0.36, "0 to 0.3 eV": 0.37, "0 to 1.5 eV": 0.36}, "shares_at_the_fermi_level_percent": {"Nb 4d": 70, "Ge 4p": 22, "Ge 4s": 5, "the rest": 3}, "states_at_the_fermi_level_per_eV_per_atom_of_its_element": {"Nb 4d": 0.99, "Ge 4s": 0.033, "Ge 4p": 0.16}}, "structure": {"cell": {"a": 4.981, "c": 6.773}, "sites": [["Nb", "3c", 0.5, 0, 0], ["Ge", "6i", 0.1633, 0.3266, 0]], "relaxed_in": "r²SCAN", "starting_structure": "a calculated one from the Materials Project"}, "ground_state": {"method": "r²SCAN", "program": "our DFT code", "energy_above_hull_meV_per_atom": 0, "magnetic_order": "none"}, "notes_on_the_results": {"notes": ["Within 1.5 eV of the Fermi level the density of states, per eV and atom and averaged over about 0.1 eV, is highest (0.64) at the lower end of that range. Within 1.5 eV of the Fermi level it is lowest (0.18) at −0.45 eV."]}, "run_times": {"this_property": ["Our DFT code, r²SCAN single point with density of states (9 atoms, 384 k-points, 2,250-point k-mesh for the density of states): 55 s on 4 vCPUs (AMD EPYC)."]}}